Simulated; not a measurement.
{"formula": "NbCo2", "space_group": "Fd-3m", "property": "an error bar on a formation energy", "method": {"name": "BEEF-vdW's ensemble, starting from the crystal as relaxed in r²SCAN", "program": "VASP 6.6.1", "settings": {"compare": "elements"}, "run_in": "BEEF-vdW", "as_run": ["Energies in BEEF-vdW, by VASP. Each spread is one standard deviation over its ensemble of functionals, with the structures and densities held.", "The crystal was relaxed again in BEEF-vdW, from its ground state's magnetic order, and its volume fell by 1.0%."], "by_quantity": ["formation energy: BEEF-vdW, with its ensemble's spread"], "in_general": "The crystal, its elements and competing phases are relaxed in BEEF-vdW, which has an ensemble of variants (Wellendorff et al., 2012). All variants are GGAs with the same dispersion, so their spread misses shared errors. Of our 124 nonmagnetic compounds, 65% had a measured enthalpy within one spread. BEEF-vdW's formation enthalpies averaged 0.18 eV per atom too shallow for insulators, 0.12 for carbides, nitrides and borides, and about right for intermetallics. VASP gives the energies, their parts, forces and stresses, and ASE makes the ensemble's members from the parts. Our own scripts step the structures to their minima, take differences between phases, and work out the members' spread and shares."}, "notes": ["Energies in BEEF-vdW, by VASP. Each spread is one standard deviation over its ensemble of functionals, with the structures and densities held.", "It wasn't set against any competing phase.", "All the ensemble's functionals are GGAs, so its spread leaves out what a U or exact exchange would do to d or f electrons with moments. Our 124 test compounds had no moments."], "structure": {"origin_choice": 2, "cell": {"a": 6.778}, "sites": [["Nb", "8a", 0.125, 0.125, 0.125], ["Co", "16d", 0.5, 0.5, 0.5]], "relaxed_in": "r²SCAN", "starting_structure": "a measured one from the Crystallography Open Database"}, "values": {"formation_energy_in_BEEF-vdW_in_eV_per_atom": -0.104, "spread_of_the_formation_energy_over_BEEF-vdW's_ensemble_in_eV_per_atom": 0.061}, "notes_on_the_results": {"notes": ["The crystal was relaxed again in BEEF-vdW, from its ground state's magnetic order, and its volume fell by 1.0%.", "Formation energy: −0.104 eV per atom, with a spread of 0.061, from bcc Nb (space group Im-3m) and ferromagnetic hcp Co (space group P6_3/mmc)."], "on_the_method": {"uncertainty_of_the_calculation": {"formation energy": "0.06 eV per atom"}}}, "run_times": {"this_calculation": ["VASP, BEEF-vdW single point, 2 runs (6 atoms, spin-polarised): 42 s (4×4×4 k-mesh, light settings) and 2.2 min (9×9×9 k-mesh) on 16 vCPUs.", "The learned potential PET-OMat, finite-difference Hessian to precondition DFT's relaxation (6 atoms): 9 s on 4 vCPUs (AMD EPYC).", "VASP, BEEF-vdW relaxation (6 atoms, 7×7×7 k-mesh, spin-polarised, 3 steps): 6.2 min on 16 vCPUs (AMD EPYC).", "VASP, BEEF-vdW single point with its error ensemble, 3 runs: from 22 s (1 atom, 19×19×19 k-mesh) to 4.1 min (6 atoms, 9×9×9 k-mesh, spin-polarised) on 16 vCPUs, summing to 5.5 min.", "Together these used 3.9 vCPU-hours."]}}